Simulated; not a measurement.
{"formula": "VCr2Mn3", "space_group": "P4/mmm", "property": "relaxed structure and formation energy", "method": {"name": "r²SCAN", "program": "dft", "known_error": "On magnetic metals in our tests, it missed measured formation enthalpies by 0.08 eV per atom and volumes by 2% on average. Its competing phases and elements may have used any of our builds. Put on one zero, their energies agreed within 0.13 meV per atom in nine of ten, but about one magnetic run in fifty ended in another state."}, "notes": ["A learned potential took the relaxation's first steps, and DFT finished it. No distortion of lower symmetry was looked for, except any that an order of spins or orbitals brings, so the crystal may be unstable against one.", "The hull is built from a list of measured and predicted phases of these elements, in the same method. Most of those were relaxed by a learned potential and then loosely by DFT, which in a few left the potential's cell as it was.", "In our tests the cohesive energies of 22 transition metals missed by 0.4 eV per atom on average, and a compound carries its elements' errors in proportion.", "The states at the Fermi level are averaged over about 0.1 eV.", "A label such as Mn1 counts that element's sites, in the structure's order.", "The formation energy is relative to bcc V, antiferromagnetic bcc Cr and antiferromagnetic δ-Mn (lower in r²SCAN than its usual form).", "Our list of phases has no other structure of this formula, so none was compared.", "r²SCAN puts the magnetic metals Cr, Fe and Co too low in energy beside many of their compounds, so one that has been made can seem unstable, most of all where that element is among its competing phases. In our tests, the formation energies of CoSb, Co₂P, Zr₂Co, HfCo₂, FeGe, FeSi and Cr₃Si lay about 0.1 to 0.2 eV per atom above measured ones, but those of Pt's alloys with Cr or Fe (CrPt₃, FePt, FePt₃ and Fe₃Pt) lay about as far below.", "r²SCAN can give a metal moments that are too large, or that the real one lacks, and can choose the wrong order.", "r²SCAN's large moments on Cr or Mn made several metals' volumes over 5% too large in our tests."], "values": {"formation_energy_eV_per_atom": -0.085, "energy_above_hull_meV_per_atom": 0, "cohesive_energy_eV_per_atom": 3.64, "band_gap_eV": 0.0, "states_at_fermi_level_per_eV_per_atom": 0.46, "unenhanced_sommerfeld_coefficient_mJ_per_K2_per_mol_of_atoms": 1.07, "density_g_per_cm3": 6.35, "volume_Å3_per_atom": 13.93, "magnetic_order": "ferrimagnetic", "kind_of_order_is_decided_in_this_method": true, "net_moment_μB_per_formula_unit": 1.77, "dimensions_of_bonding": 3, "is_polar": false, "nearest_neighbours_Å": {"V–Mn": 2.6, "Cr–Mn": 2.63}, "neighbours": {"V": "8 Mn at 2.60 Å, 2 Cr at 3.02 Å and 4 V at 3.03 Å", "Cr": "8 Mn (4 at 2.63 and 4 at 2.65 Å), 1 V at 3.02 Å and 5 Cr (4 at 3.03 and 1 at 3.04 Å)", "Mn1": "8 Cr at 2.63 Å and 6 Mn (4 at 3.03 and 2 at 3.07 Å)", "Mn2": "4 V at 2.60 Å, 4 Cr at 2.65 Å and 6 Mn (1 at 2.95, 4 at 3.03 and 1 at 3.07 Å)"}, "lowest_mixture_of_other_formulas": [{"formula": "VMn2", "space_group": "I4/mmm", "share_of_atoms": 0.5, "formation_energy_eV_per_atom": -0.161, "structure_is_by_analogy": true}, {"formula": "Cr", "share_of_atoms": 0.333}, {"formula": "Mn", "share_of_atoms": 0.167}], "energy_above_that_mixture_meV_per_atom": -4}, "structure": {"cell": {"a": 3.033, "c": 9.084}, "sites": [["V", "1a", 0, 0, 0], ["Cr", "2g", 0, 0, 0.3328], ["Mn", "1d", 0.5, 0.5, 0.5], ["Mn", "2h", 0.5, 0.5, 0.1623]], "relaxed_in": "r²SCAN", "before_relaxation": {"source": "a calculated one from the Alexandria database", "space_group": "P4/mmm", "cell": {"a": 2.834, "c": 8.517}, "sites": [["V", "1a", 0, 0, 0], ["Cr", "2g", 0, 0, 0.3346], ["Mn", "1d", 0.5, 0.5, 0.5], ["Mn", "2h", 0.5, 0.5, 0.1697]]}}, "run_times": {"relaxation_and_ground_state": ["The learned potential PET-OMat, first guess at the structure, which DFT may not use (6 atoms): 8 s on 4 vCPUs (Intel Xeon).", "r²SCAN single point, 2 runs (6 atoms, spin-polarised): 48 s (384 k-points, light settings) and 2.4 min (128 k-points) on 4 vCPUs (Intel Xeon).", "r²SCAN relaxation, 4 runs (spin-polarised): from 9 s (6 atoms, 432 k-points, 4 steps) to 28 s (12 atoms, 216 k-points, 15 steps) on 16 vCPUs, summing to 79 s.", "r²SCAN single point, 35 runs (spin-polarised): from 12 s (6 atoms, 392 k-points, light settings) to 1.7 min (12 atoms, 192 k-points, light settings) on 4 vCPUs (Intel Xeon), summing to 21 min.", "r²SCAN single point, 5 runs (12 atoms, spin-polarised): from 5 s (200 k-points, light settings) to 31 s (540 k-points) on 16 vCPUs, summing to 64 s.", "r²SCAN single point with band energies (6 atoms, 1,024 k-points, bands at 234 k-points, spin-polarised): 7 s on 16 vCPUs (AMD EPYC).", "Together these used 2.3 vCPU-hours."]}}